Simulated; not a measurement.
{"formula": "CaMgGa4", "space_group": "Immm", "property": "relaxed structure and formation energy", "method": {"name": "r²SCAN", "program": "dft", "known_error": "On alloys and other crystals with few anions or none in our tests, it missed measured formation enthalpies by 0.05 eV per atom and volumes by 1.5% on average. Its competing phases and elements may have used any of our builds. Put on one zero, their energies agreed within 0.13 meV per atom in nine of ten, but about one magnetic run in fifty ended in another state."}, "notes": ["A learned potential took the relaxation's first steps, and DFT finished it. No distortion of lower symmetry was looked for, except any that an order of spins or orbitals brings, so the crystal may be unstable against one.", "The hull is built from a list of measured and predicted phases of these elements, in the same method. Most of those were relaxed by a learned potential and then loosely by DFT, which in a few left the potential's cell as it was.", "The states at the Fermi level are averaged over about 0.1 eV.", "The formation energy is relative to fcc Ca, hcp Mg and α-Ga."], "structure": {"cell": {"a": 4.28, "b": 7.019, "c": 7.933}, "sites": [["Ca", "2a", 0, 0, 0], ["Mg", "2d", 0.5, 0, 0.5], ["Ga", "8l", 0, 0.198, 0.3353]], "relaxed_in": "r²SCAN", "before_relaxation": {"source": "a calculated one from the Alexandria database", "space_group": "Immm", "cell": {"a": 4.351, "b": 7.034, "c": 8.022}, "sites": [["Ca", "2a", 0, 0, 0], ["Mg", "2d", 0.5, 0, 0.5], ["Ga", "8l", 0, 0.1991, 0.3347]]}}, "values": {"formation_energy_eV_per_atom": -0.361, "energy_above_hull_meV_per_atom": 35, "cohesive_energy_eV_per_atom": 2.89, "band_gap_eV": 0.0, "states_at_fermi_level_per_eV_per_atom": 0.28, "unenhanced_sommerfeld_coefficient_mJ_per_K2_per_mol_of_atoms": 0.67, "density_g_per_cm3": 4.78, "volume_Å3_per_atom": 19.86, "magnetic_order": "none", "dimensions_of_bonding": 3, "is_polar": false, "nearest_neighbours_Å": {"Ga–Ga": 2.61, "Mg–Ga": 2.87, "Ca–Ga": 3.0}, "neighbours": {"Ca": "12 Ga (4 at 3.00 and 8 at 3.28 Å) and 2 Mg at 3.51 Å", "Mg": "12 Ga (8 at 2.87 and 4 at 3.40 Å) and 2 Ca at 3.51 Å", "Ga": "4 Ga (1 at 2.61, 2 at 2.63 and 1 at 2.78 Å), 3 Mg (2 at 2.87 and 1 at 3.40 Å) and 3 Ca (1 at 3.00 and 2 at 3.28 Å)"}, "lowest_mixture_of_other_formulas": [{"formula": "CaGa4", "space_group": "I4/mmm", "share_of_atoms": 0.417, "formation_energy_eV_per_atom": -0.422, "structure_is_from": "the Materials Project"}, {"formula": "CaMgGa3", "space_group": "I-4m2", "share_of_atoms": 0.417, "formation_energy_eV_per_atom": -0.44, "structure_is_from": "OQMD"}, {"formula": "MgGa", "space_group": "Cmcm", "share_of_atoms": 0.167, "formation_energy_eV_per_atom": -0.173, "structure_is_by_analogy": true}], "energy_above_that_mixture_meV_per_atom": 27}, "notes_on_the_results": {"notes": ["The crystal lies 35 meV per atom above another structure of this formula, one from OQMD in space group P-6m2. That structure has a formation energy of −0.396 eV per atom and 19.5 Å³ per atom, and is listed with 6 atoms in its primitive cell. On its own mesh of k-points, that structure's gap is zero in r²SCAN.", "No moments survive from a start with parallel spins."]}, "run_times": {"relaxation_and_ground_state": ["The learned potential PET-MAD, first guess at the structure, which DFT may not use (6 atoms): 14 s on 4 vCPUs (AMD EPYC).", "r²SCAN single point, 4 runs (6 atoms): from 9 s (96 k-points, spin-polarised) to 15 s (768 k-points) on 4 vCPUs (AMD EPYC), summing to 47 s.", "r²SCAN relaxation (6 atoms, 360 k-points, 5 steps): 17 s on 4 vCPUs (AMD EPYC).", "r²SCAN single point with band energies (6 atoms, 360 k-points, bands at 348 k-points): 8 s on 16 vCPUs (AMD EPYC).", "Together these used 7.3 vCPU-minutes."]}}